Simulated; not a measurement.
{"subject": "Segregation of Ru to the coincidence interface of Cu(111) with Si-terminated 3C-SiC(111)", "series": ["Guests at the coincidence interface of Cu(111) with Si-terminated 3C-SiC(111), in which the guest changes", "Ru at the interfaces of Cu (fcc), in which the other material or the faces that meet changes"], "method": "Plane-wave PAW r²SCAN, at a cutoff of 450 eV, with no spin–orbit coupling, zero-point energy or entropy. The periodic cell has 163 sites and one guest for every 0.72 nm² of the interface, 9.1 Å from its images. Its size is fixed, and its second interface, whose atoms are held, is 14.4 Å away across the Cu. The learned potential PET-MAD proposed forms at the interface from 25 starts. r²SCAN relaxed 7 of those forms, mostly the likeliest to be lowest. The perfect crystal, in a cell of 108 sites, was searched likewise. The starts had the guest both on sites and in holes, and an atom that it replaces goes to the perfect crystal. A guest beside a vacancy wasn't tried, and a large one may lie lower there. Nor was it tried on the sites of the SiC or inside that, where it may lie lower. Relaxations ran to 0.015 eV/Å, looser than the program's default, on 6 k-points with a Gaussian smearing of 0.25 eV. Each energy is a single point on 34 k-points, at a smearing of 0.15 eV, with a search for lower electronic states, extrapolated to no smearing. In those the program solves a few k-points and interpolates to the rest, which isn't its default, and the search's trials take a coarser mesh. The other cells' meshes are about as dense. The other methods are such single points on r²SCAN's lowest structures, scaled to their own volume of Cu: PBEsol (390 eV, lengths × 0.9964) and RPBE (390 eV, lengths × 1.0269). Neighbours are an element's atoms up to 1.25 times as far as its nearest. A segregation energy is a form's energy less that of the guest's lowest form in the perfect crystal, so a negative one means that the interface binds it. Whether the guest would dissolve or precipitate isn't tested.", "known_errors": "In our tests on 6 cases at interfaces, twice the area moved the lowest segregation energy by 0.04 eV on average (8% of the mean size, and at most 0.11 eV), and the change in the work of separation by 0.07 eV on average (8% of the mean size, and at most 0.18 eV). Harder searches on other potentials found a form over 0.05 eV lower, in the bulk or at the interface, in none of 20 random cases, and on the faces in 4 of 20. None of those tests had a compound wire or SiO2. ", "lab_check": "Too few measurements could be compared to pass or fail our segregation energies at interfaces. Against the only one, a loosely measured enthalpy at Al's interface with Al₂O₃, r²SCAN bound the guest too weakly, by 57% of the measured size.", "clean_interface": {"method": "r²SCAN", "surface_cells_of_wire_and_partner": [13, 9], "angle_between_their_shortest_lattice_vectors_deg": 13.9, "wire_strain_percent": 0, "partner_principal_strains_percent": [-1.4, -1.4], "wire_thickness_A": 14.4, "partner_thickness_A": 10.3, "wire_atoms_in_a_full_layer": 13, "wire_atoms_added_at_the_interface": 0, "wires_outer_layers": [{"atoms": 13, "spacing_from_the_partners_first_layer_A": 2.2}], "pairs_across_the_interface": {"Cu-C": {"shortest_A": 2.81}, "Cu-Si": {"shortest_A": 2.33, "within_2.92_A": {"pairs_per_nm2": 26.4, "mean_A": 2.55}}}, "work_of_separation_J_m2": 3.3, "work_of_parting_one_layer_within_the_wire_J_m2": 2.95, "found_by": "learned potentials' searches over translations and the number of the wire's atoms, with the lowest forms relaxed in r²SCAN. The orientation and termination were chosen, and the interface was kept sharp."}, "in_the_perfect_crystal": [{"form": "in place of Cu", "r²SCAN": {"site_without_the_guest": {"neighbours": "12 Cu at a mean 2.53 Å", "Voronoi_volume_A3": 11.4}, "guest_to_neighbours_A": {"Cu": [2.55, 2.55, 2.56, 2.56, 2.56, 2.56, 2.56, 2.56, 2.56, 2.56, 2.56, 2.56]}, "guest_Voronoi_volume_A3": 11.8, "largest_move_of_the_host_A": 0.03, "guest_Bader_charge_e": -0.25, "guest_Hirshfeld_moment_muB": 0.0}, "PBEsol": {"guest_Hirshfeld_moment_muB": 0.0}, "RPBE": {"guest_Hirshfeld_moment_muB": 0.0}}], "at_the_interface": [{"form": "in place of Cu, 1.0 Å from the plane", "such_places_per_nm2": 4.17, "r²SCAN": {"site_without_the_guest": {"neighbours": "9 Cu at a mean 2.56 Å, 3 Si at a mean 2.78 Å and 1 C at a mean 2.81 Å", "Voronoi_volume_A3": 12.4}, "guest_off_that_site_A": 0.52, "guest_to_neighbours_A": {"C": [2.33], "Si": [2.44, 2.45, 2.55], "Cu": [2.58, 2.59, 2.6, 2.63, 2.65, 2.68, 2.85, 2.85, 2.92]}, "guest_Voronoi_volume_A3": 12.5, "largest_move_of_the_host_A": 0.3, "guest_Bader_charge_e": -0.37, "guest_Hirshfeld_moment_muB": 0.0, "segregation_energy_eV": -1.02}, "PBEsol": {"guest_Hirshfeld_moment_muB": 0.0}, "RPBE": {"guest_Hirshfeld_moment_muB": 0.0}}, {"form": "in place of Cu, 0.6 Å from the plane", "such_places_per_nm2": 4.17, "r²SCAN": {"site_without_the_guest": {"neighbours": "1 Si at a mean 2.38 Å, 9 Cu at a mean 2.53 Å and 3 C at a mean 3.47 Å", "Voronoi_volume_A3": 12.3}, "guest_off_that_site_A": 0.83, "guest_to_neighbours_A": {"C": [2.34], "Si": [2.35, 2.54, 2.61], "Cu": [2.51, 2.54, 2.62, 2.64, 2.68, 2.76, 2.78, 2.9, 2.92]}, "guest_Voronoi_volume_A3": 12.6, "largest_move_of_the_host_A": 0.59, "guest_Bader_charge_e": -0.39, "guest_Hirshfeld_moment_muB": 0.0, "segregation_energy_eV": -0.68}}, {"form": "in place of Cu, 1.1 Å from the plane (the roomiest site)", "such_places_per_nm2": 4.17, "r²SCAN": {"site_without_the_guest": {"neighbours": "9 Cu at a mean 2.54 Å, 3 Si at a mean 2.83 Å and 3 C at a mean 3.37 Å", "Voronoi_volume_A3": 12.4}, "guest_to_neighbours_A": {"Cu": [2.54, 2.55, 2.57, 2.57, 2.58, 2.6, 2.63, 2.66, 2.67], "Si": [2.54, 2.58, 2.84], "C": [3.17, 3.36, 3.38]}, "guest_Voronoi_volume_A3": 12.5, "largest_move_of_the_host_A": 0.21, "guest_Bader_charge_e": -0.39, "guest_Hirshfeld_moment_muB": 0.0, "segregation_energy_eV": -0.38}}, {"form": "in place of Cu, 1.2 Å from the plane", "such_places_per_nm2": 4.17, "r²SCAN": {"site_without_the_guest": {"neighbours": "1 Si at a mean 2.39 Å, 9 Cu at a mean 2.53 Å and 4 C at a mean 3.61 Å", "Voronoi_volume_A3": 12.3}, "guest_off_that_site_A": 0.31, "guest_to_neighbours_A": {"Si": [2.4, 2.93], "Cu": [2.49, 2.51, 2.56, 2.58, 2.58, 2.6, 2.61, 2.62, 2.62], "C": [3.19, 3.33, 3.73, 3.97]}, "guest_Voronoi_volume_A3": 12.6, "largest_move_of_the_host_A": 0.26, "guest_Bader_charge_e": -0.45, "guest_Hirshfeld_moment_muB": 0.0, "segregation_energy_eV": -0.22}}, {"form": "in place of Cu, 3.2 Å from the plane", "such_places_per_nm2": 1.39, "r²SCAN": {"site_without_the_guest": {"neighbours": "12 Cu at a mean 2.53 Å", "Voronoi_volume_A3": 11.5}, "guest_to_neighbours_A": {"Cu": [2.55, 2.55, 2.55, 2.56, 2.56, 2.56, 2.57, 2.57, 2.57, 2.57, 2.58, 2.58]}, "guest_Voronoi_volume_A3": 11.9, "largest_move_of_the_host_A": 0.05, "guest_Bader_charge_e": -0.24, "guest_Hirshfeld_moment_muB": 0.0, "segregation_energy_eV": -0.13}}, {"form": "in place of Cu, 3.2 Å from the plane (the tightest site)", "such_places_per_nm2": 4.17, "r²SCAN": {"site_without_the_guest": {"neighbours": "12 Cu at a mean 2.53 Å", "Voronoi_volume_A3": 11.4}, "guest_to_neighbours_A": {"Cu": [2.53, 2.53, 2.55, 2.55, 2.55, 2.56, 2.56, 2.56, 2.56, 2.57, 2.57, 2.6]}, "guest_Voronoi_volume_A3": 11.8, "largest_move_of_the_host_A": 0.08, "guest_Bader_charge_e": -0.26, "guest_Hirshfeld_moment_muB": 0.0, "segregation_energy_eV": -0.08}}], "lowest_form": {"segregation_energy_eV": {"r²SCAN": -1.02, "PBEsol": -0.99, "RPBE": -0.91}, "agreement": "The methods agree on the sign. In r²SCAN, PBEsol and RPBE the interface binds the guest. They span 0.11 eV, or 11% of the largest."}, "cohesion": {"method": "The cell is parted between its two materials by 13 Å of vacuum, with a dipole correction, and relaxed. The change in the work of separation is the guest's energy on the faces less that in its lowest form at the interface (Rice and Wang's measure), so a positive one strengthens it and a negative one embrittles it. This is ideal brittle parting, with no plasticity, and it matters only as far as the guest gathers there. r²SCAN relaxed 4 of the potential's forms on the faces. The two materials stay joined at the cell's second interface.", "lab_check": "This sort missed its lab check, of the sign of a guest's effect on adhesion. With the guest in the lowest form that counted on either face, r²SCAN (in some cases r²SCAN+rVV10) had the right sign in 12 of 13 cases where it lowers a measured adhesion, and in 6 of 11 where it raises one (3 of 11 before we found values on oxides' faces unsound, and stopped counting them). With the guest kept on the wire's face those were 9 of 13 and 9 of 11. Most of the measurements are loose, and a bare face can be far more reactive than a real one.", "doubts": ["Some of these results are doubtful; see the notes after them."], "with_the_guest_on_the_face_of_the_wire": {"form": "in place of Cu, 2.0 Å beneath the outermost plane of the face of Cu", "r²SCAN": {"site_without_the_guest": {"neighbours": "12 Cu at a mean 2.52 Å", "Voronoi_volume_A3": 11.4}, "guest_to_neighbours_A": {"Cu": [2.52, 2.52, 2.52, 2.55, 2.55, 2.56, 2.56, 2.56, 2.56, 2.58, 2.58, 2.58]}, "guest_Voronoi_volume_A3": 11.8, "largest_move_of_the_host_A": 0.07, "guest_Bader_charge_e": -0.21, "guest_Hirshfeld_moment_muB": 0.01, "change_in_work_function_eV": 0.01, "segregation_energy_eV": 0.13}, "PBEsol": {"guest_Hirshfeld_moment_muB": 0.0}, "RPBE": {"guest_Hirshfeld_moment_muB": 0.0}, "change_in_work_of_separation_eV_per_guest": {"r²SCAN": 1.15, "PBEsol": 1.12, "RPBE": 1.04}, "at_this_coverage": {"r²SCAN": {"J_m2": 0.26, "percent_of_the_clean_work": 7.8}}, "agreement": "The methods agree on the sign. In r²SCAN, PBEsol and RPBE it raises the work of this parting, which isn't the easiest. They span 0.11 eV, or 10% of the largest."}, "with_the_guest_on_the_face_of_the_other_material": {"form": "added, 1.5 Å beyond the outermost plane of the face of SiC", "r²SCAN": {"guest_to_neighbours_A": {"C": [2.22], "Si": [2.3, 2.3, 2.3]}, "largest_move_of_the_host_A": 0.13, "guest_Bader_charge_e": -0.9, "guest_Hirshfeld_moment_muB": 0.4, "change_in_work_function_eV": -1.11, "segregation_energy_eV": -0.99}, "PBEsol": {"guest_Hirshfeld_moment_muB": 0.38}, "RPBE": {"guest_Hirshfeld_moment_muB": 0.4}, "change_in_work_of_separation_eV_per_guest": {"r²SCAN": 0.03, "PBEsol": 0.06, "RPBE": -0.15}, "at_this_coverage": {"r²SCAN": {"J_m2": 0.01, "percent_of_the_clean_work": 0.2}}, "agreement": "The methods disagree on the sign. In RPBE it lowers the work of separation of the interface. In PBEsol it raises the work of separation of the interface. In r²SCAN the value is within 0.05 eV of zero. They span 0.21 eV, or 140% of the largest."}, "notes_on_the_results": {"doubts": ["In r²SCAN, PBEsol and RPBE, on the faces, the cell without the guest is magnetic, and the guest can change its moments.", "The clean Cu parts more easily within itself, so this isn't where the joint would break, and its own atoms may also gain by staying on the other face."]}}, "structure": {"about": "The lowest form at the interface, relaxed in r²SCAN, in Å, from the guest outwards. The interface is normal to z.", "cell": [[8.849, 2.189, 0.0], [-6.32, 6.568, 0.0], [0.0, 0.0, 24.691]], "atoms": "Ru 0.00 0.00 0.00; C 0.10 -0.05 2.32; Si -0.32 1.68 1.74; Si -1.18 -1.28 1.72; Si 1.80 -0.56 1.72; Cu 2.52 -0.01 -0.53; Cu 1.23 -2.23 -0.47; Cu -1.38 -2.13 -0.55; Cu 1.26 2.28 -0.43; Cu -1.29 2.27 -0.48; Cu -2.64 0.08 -0.48; Cu 1.16 0.79 -2.48; Cu -0.07 -1.37 -2.50; Cu -1.32 0.77 -2.49; C -2.00 2.14 2.37; C -2.85 -0.78 2.36; Si -3.27 0.93 1.70; Cu 2.44 -1.41 -2.59; C 0.97 2.87 2.37; C -0.72 -2.98 2.36; C 3.06 0.67 2.35; Cu -0.09 2.98 -2.58; C 2.22 -2.25 2.35; Si 2.65 2.38 1.70; Cu -2.62 -1.38 -2.61; Si 0.96 -3.48 1.68; Si 0.12 -0.06 4.25; Cu 3.78 -2.19 -0.59; Cu -3.84 2.21 -0.47; Cu 1.18 -3.59 -2.58; Cu 3.69 0.80 -2.63; Cu -1.35 -3.57 -2.62; Cu 2.42 2.99 -2.58; Cu -2.61 2.96 -2.61; Cu -3.89 0.78 -2.58; Cu 1.13 -0.64 -4.61; Cu -0.13 1.53 -4.62; Cu -1.38 -0.64 -4.63; Cu 4.97 0.06 -0.62; Si 4.74 0.18 1.69; Si 3.91 -2.73 1.69; C -1.56 0.42 4.87; Si -1.99 2.13 4.26; Si -2.84 -0.79 4.25; Cu -5.15 0.04 -0.52; C 1.38 1.15 4.87; C 0.54 -1.76 4.87; Si 0.97 2.86 4.26; Si -0.72 -2.98 4.26; Si 3.07 0.66 4.25; Si 2.23 -2.25 4.25; Cu -0.11 -2.81 -4.63; Cu 2.38 1.54 -4.63; Cu -2.64 1.52 -4.63; C -4.95 1.40 2.38; Cu 4.97 -1.40 -2.65; C 5.18 -1.52 2.36; Cu 2.41 -2.84 -4.65; Cu 3.66 -0.65 -4.67; C -0.72 3.35 4.89; C -2.41 -2.49 4.88; Cu -2.65 -2.82 -4.67; Cu 1.13 3.73 -4.65; C 3.49 -1.04 4.88; Cu -1.38 3.72 -4.66; Cu -3.92 -0.64 -4.66; C -3.67 2.61 4.89; C -4.52 -0.31 4.88; Cu 6.30 -2.11 -0.58; Si -4.94 1.40 4.27; Cu -0.16 0.10 -6.71; Cu -6.38 2.26 -0.48; Si 5.18 -1.52 4.25; Si -1.55 0.42 6.78; Si 1.39 1.15 6.78; Si 0.55 -1.77 6.78; Cu 2.36 0.10 -6.71; Cu 1.11 -2.08 -6.71; Cu -5.19 1.55 -4.64; Cu -1.42 -2.07 -6.72; Cu 1.09 2.29 -6.70; Cu -1.43 2.29 -6.71; Cu -2.70 0.10 -6.71; Si 6.87 -2.00 1.70; C -0.29 1.63 7.40; Si -0.71 3.34 6.78; C -1.13 -1.29 7.40; Si -2.40 -2.50 6.77; C 1.82 -0.55 7.40; Si 3.50 -1.04 6.77; Cu 3.63 -2.09 -6.72; Cu -3.96 2.29 -6.70; C -3.24 0.90 7.40; Si -3.66 2.61 6.79; Si -4.51 -0.31 6.78; C 2.66 2.36 7.40; C 0.97 -3.47 7.42; Cu 4.89 0.11 -6.71; C -6.62 1.89 4.89; Cu -5.23 0.10 -6.70; C 4.77 0.17 7.40; C 3.92 -2.74 7.41; Cu 1.06 0.86 -8.77; Cu -0.19 -1.33 -8.78; Cu -1.47 0.85 -8.76; Cu 2.34 -1.34 -8.78; Cu -0.20 3.05 -8.76; Cu -2.73 -1.33 -8.77; Cu 6.16 -2.08 -6.71; Si -0.28 1.63 9.31; Si -1.11 -1.29 9.31; Si 1.84 -0.56 9.32; Cu 3.59 0.85 -8.77; Cu 1.06 -3.52 -8.78; Cu -1.46 -3.51 -8.78; Cu 2.32 3.05 -8.77; Cu -6.49 2.30 -6.70; Si -6.61 1.88 6.79; Cu -2.73 3.04 -8.78; Cu -4.01 0.85 -8.77; C 0.15 -0.08 9.88; Si -3.23 0.89 9.32; Si 2.67 2.36 9.31; Si 0.98 -3.48 9.33; Cu 4.86 -1.33 -8.77; C -1.97 2.11 9.88; C 6.87 -2.01 7.41; C 0.98 2.85 9.88; C -2.80 -0.82 9.93; C -0.71 -3.00 9.94; C 3.11 0.67 9.93; C 2.25 -2.26 9.94; Si 4.78 0.17 9.29; Si 3.93 -2.76 9.31; Cu 1.06 -0.58 -10.84; Cu -0.24 1.61 -10.82; Cu -1.49 -0.58 -10.83; C -4.91 1.38 9.94; Cu 2.28 1.62 -10.83; Cu -0.23 -2.75 -10.87; Cu -2.79 1.58 -10.84; C 5.18 -1.53 9.93; Cu 3.56 -0.60 -10.84; Cu 2.29 -2.80 -10.86; Cu -2.77 -2.76 -10.84; Cu 1.01 3.82 -10.84; Cu -4.05 -0.59 -10.84; Si 6.87 -2.02 9.32; Cu -0.19 0.16 11.83; Cu 1.05 -2.01 11.74; Cu -1.50 -2.05 11.75; Cu 2.32 0.26 11.80; Cu 0.95 2.44 11.83; Cu -2.76 0.06 11.80; Cu -1.60 2.28 11.83; Cu 4.81 -2.79 -10.83; Cu -5.32 1.61 -10.86; Cu 3.47 -2.04 11.75; Cu -4.09 2.29 11.74; Cu 4.78 0.17 11.75; Cu -5.33 0.22 11.75; Cu 5.93 -2.01 11.80; Cu -6.65 2.41 11.74"}, "run_times": ["relaxations with the learned potential PET-MAD, which propose the guest's sites, 3 runs (108 to 163 atoms): 135 to 359 s each on 16 vCPUs (AMD EPYC).", "r²SCAN relaxation, 7 runs (108 to 163 atoms): 95 to 712 s each on 8 vCPUs (AMD EPYC, Intel Xeon).", "r²SCAN single point, with a search for lower electronic states, in the DFT code (108 atoms): 354 s on 16 vCPUs (AMD EPYC).", "r²SCAN single point, with a search for lower electronic states, in the DFT code, 5 runs (108 to 163 atoms): 28 to 162 s each on one H200.", "PBEsol stresses of the perfect crystal, for its lattice, in the DFT code (1 atoms): 4 s on 16 vCPUs (AMD EPYC).", "PBEsol single point, with a search for lower electronic states, in the DFT code, 2 runs (108 atoms): 428 to 514 s each on 8 vCPUs (AMD EPYC).", "RPBE stresses of the perfect crystal, for its lattice, in the DFT code (1 atoms): 5 s on 16 vCPUs (AMD EPYC).", "RPBE single point, with a search for lower electronic states, in the DFT code, 2 runs (108 atoms): 426 to 800 s each on 8 vCPUs (AMD EPYC).", "r²SCAN relaxation, 12 runs (163 to 164 atoms): 301 to 4,906 s each on 16 vCPUs (AMD EPYC, Intel Xeon).", "r²SCAN single point, with a search for lower electronic states, in the DFT code, 7 runs (163 to 164 atoms): 441 to 1,024 s each on 32 vCPUs (AMD EPYC, Intel Xeon).", "PBEsol single point, with a search for lower electronic states, in the DFT code (163 atoms): 536 s on 16 vCPUs (AMD EPYC).", "PBEsol single point, with a search for lower electronic states, in the DFT code, 4 runs (163 atoms): 23 to 78 s each on one H200.", "RPBE single point, with a search for lower electronic states, in the DFT code (163 atoms): 656 s on 16 vCPUs (Intel Xeon).", "RPBE single point, with a search for lower electronic states, in the DFT code, 4 runs (163 atoms): 25 to 74 s each on one H200.", "r²SCAN relaxation (163 atoms): 30 s on one H200.", "PBEsol single point, with a search for lower electronic states, in the DFT code (164 atoms): 74 s on one H100.", "RPBE single point, with a search for lower electronic states, in the DFT code (164 atoms): 2,085 s on 32 vCPUs (Intel Xeon)."]}